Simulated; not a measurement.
{"formula": "RbTcO3", "space_group": "P-1", "property": "electric field gradients and quadrupole couplings", "method": {"name": "r²SCAN", "program": "dft", "known_error": "In our tests on 74 crystals, none a known magnet or with a U, 83 quadrupole couplings lay typically 10% from the measured ones, but small ones can be far off, and in four salts with nearly degenerate d orbitals Fe's Mössbauer splittings were mostly 1.6 to 3 times too large."}, "notes": ["The gradients are for atoms at rest. Vzz is the tensor's principal value of largest size. A coupling is the size of eQVzz/h, for the isotope's tabulated quadrupole moment Q (Stone, IAEA, INDC(NDS)-0833, 2021). A site's number counts its element's sites in the structure's order.", "The gradients are those of the magnetic state, whose order, uneven filling of the orbitals or slight distortion can give a site a gradient or an asymmetry that the structure's symmetry forbids. Where it makes a site's atoms differ, the largest is given. An NQR line leaves out the hyperfine field of that order, which would split it.", "The remaining notes are on the crystal's structure and ground state.", "r²SCAN can choose the wrong magnetic order, or give one to a crystal that really has none."], "caution": "Some of these results are doubtful; see the notes after them.", "values": {"sites": {"Rb": {"Vzz_1e21_V_per_m2": 3.85, "asymmetry": 0.05, "Vzz_axis": "at 75° to its shortest bond (to O)", "isotope": "87Rb", "quadrupole_coupling_size_MHz": 12.4, "highest_NQR_line_MHz": 6.22}, "Tc": {"Vzz_1e21_V_per_m2": 7.99, "asymmetry": 0.9, "isotope": "99Tc", "quadrupole_coupling_size_MHz": 24.9, "highest_NQR_line_MHz": 3.87}, "O1": {"Vzz_1e21_V_per_m2": -4.97, "asymmetry": 0.72, "isotope": "17O", "quadrupole_coupling_size_MHz": 3.08, "highest_NQR_line_MHz": 0.852}, "O2": {"Vzz_1e21_V_per_m2": -6.41, "asymmetry": 0.66, "isotope": "17O", "quadrupole_coupling_size_MHz": 3.97, "highest_NQR_line_MHz": 1.11}, "O3": {"Vzz_1e21_V_per_m2": 5.25, "asymmetry": 0.39, "isotope": "17O", "quadrupole_coupling_size_MHz": 3.25, "highest_NQR_line_MHz": 0.948}}}, "structure": {"cell": {"a": 5.121, "b": 6.24, "c": 6.718, "alpha": 114.88, "beta": 98.5, "gamma": 91.96}, "sites": [["Rb", "2i", 0.2455, 0.321, 0.1751], ["Tc", "2i", 0.2284, 0.9717, 0.5547], ["O", "2i", 0.01, 0.778, 0.2889], ["O", "2i", 0.2555, 0.8816, 0.7706], ["O", "2i", 0.4636, 0.2142, 0.5689]], "relaxed_in": "r²SCAN", "starting_structure": "a calculated one from the Alexandria database"}, "ground_state": {"method": "r²SCAN", "program": "dft", "energy_above_hull_meV_per_atom": 8, "magnetic_order": "antiferromagnetic"}, "notes_on_the_results": {"notes": ["Where the asymmetry is near 1, Vzz's sign and axis say little.", "The remaining notes are on the crystal's structure and ground state.", "Learned potentials relaxed some other structures of this formula and put them higher, and DFT didn't calculate them, so one may still be lower.", "Without a U, the gap in r²SCAN of a compound with moments on an open d shell can be several times too narrow."]}, "run_times": {"this_property": ["r²SCAN single point with electric field gradients (10 atoms, 210 k-points, spin-polarised): 70 s on 16 vCPUs (Intel Xeon)."]}}